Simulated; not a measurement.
{"formula": "CdS", "space_group": "P6_3mc", "property": "point defect", "of": {"defect": "Li on Cd's site"}, "method": {"name": "DD-RSH-CAM supercell at one k-point, with the atoms relaxed from where r²SCAN+rVV10 left them after a search in PBEsol, and corrected for its size, with r²SCAN+rVV10's changes of energy in a larger supercell of 96 atoms", "program": "VASP 6.6.1, with our DFT code for the band gap and the permittivities, and pydefect 0.10.1 for the correction", "known_error": "Four deep acceptors' levels were 0.4 to 1.2 eV deeper than measured; those tests had no larger supercell and no relaxation in the hybrid."}, "notes": ["Charges from +1 to −1 were calculated, in a supercell of 48 atoms whose images lie 10.7 Å apart. There, at one mean-value k-point, away from Γ, VASP relaxed ten defect structures with PBEsol, and then, with r²SCAN+rVV10, the best at each charge that the defect held. A relaxation stops, often at its first step in the second functional, once it is predicted to gain under 4 meV more in the first or 8 meV in the second, and that gain is counted. One that runs out of steps may have up to 50 meV left. The size correction (after Kumagai and Oba) uses a static permittivity of 8.5 to 9.1 by axis.", "This Li has no valence electron left to give once the defect's charge is −1, so at +1 the further holes are on the host's atoms, some of which may have formed a new bond. Only the nearest neighbours are listed, so longer bonds may be left out.", "The remaining notes are on the crystal's structure and ground state.", "The gap in r²SCAN+rVV10 is typically 20 to 30% too narrow, by our tests."], "structure": {"cell": {"a": 4.145, "c": 6.733}, "sites": [["Cd", "2b", "1/3", "2/3", 0], ["S", "2b", "1/3", "2/3", 0.377]], "relaxed_in": "r²SCAN+rVV10", "starting_structure": "a measured one from the Crystallography Open Database"}, "values": {"host_band_gap_eV": 2.82, "stable_charges": [1, -1], "transition_levels": [{"charges": "+1/-1", "above_valence_band_eV": 0.77, "below_conduction_band_eV": 2.05}]}, "ground_state": {"method": "r²SCAN+rVV10", "program": "our DFT code", "energy_above_hull_meV_per_atom": 0, "magnetic_order": "none"}, "notes_on_the_results": {"notes": ["VASP then relaxed the perfect cell and three of the defect's structures in DD-RSH-CAM, on the same lattice but without dispersion forces. The perfect cell's atoms hardly moved. The valence-band top is the perfect cell's highest level, moved by r²SCAN's step from its k-point to the true top, and the gap of 2.8 eV is DD-RSH-CAM's by our DFT code. DD-RSH-CAM's share of exact exchange falls from 100% at short range to 18% at long range, which is the inverse of the crystal's electronic permittivity, and is half way between at 0.4 Å.", "With r²SCAN+rVV10, VASP also relaxed the states that are stable or nearly so in a larger supercell, of 96 atoms whose images lie 13.5 Å apart, and corrected them likewise. That changed their energies by +0.07 eV at +1, −0.06 eV at 0 and −0.01 eV at −1. DD-RSH-CAM wasn't run in that cell, and its energies at those charges are given the same changes.", "As the Fermi level rises through the gap, the defect's charge goes from +1 to −1. (+1/−1) lies 0.77 eV above the valence-band top and 2.05 eV below the conduction-band bottom. It takes more than one electron at once (negative U), and there the charge 0 lies 0.54 eV higher.", "Counting from the valence-band top, the study from r²SCAN+rVV10's energies, in HSE06's gap of 2.2 eV, has (+1/−1) at 0.23 eV. That puts (+1/−1) 2.00 eV below HSE06's conduction-band bottom.", "At a charge of −1, it has 4 S at 2.43 Å, where Cd had 4 S at 2.53 Å. At a charge of +1, it has 4 S at 2.29 to 2.42 Å, where Cd had 4 S at 2.53 Å, and lies 0.5 Å off the site, and 2 S atoms have moved 1.1 Å off their sites.", "The defect's own relaxation in DD-RSH-CAM gained 0.02 eV at +1, 0.02 eV at 0 and 0.01 eV at −1."]}, "run_times": {"this_property": ["Our DFT code, r²SCAN DFPT permittivity and Born charges with their ground state (4 atoms, 196 k-points, 600-point k-mesh for the density and further k-points of its own for the field's response): 41 s on 4 vCPUs (AMD EPYC).", "Our DFT code, RPA@r²SCAN dielectric matrix at one q-point with its ground state (4 atoms, 2×2×2 k-mesh, 899 empty bands, 150 eV screening cutoff): 7 s on 16 vCPUs (AMD EPYC).", "Our DFT code, DD-RSH-CAM single point (4 atoms, 144 k-points): 13 s on 16 vCPUs (AMD EPYC).", "Our DFT code, r²SCAN single point, 2 runs (4 atoms): 6 s (144 k-points) and 8 s (486 k-points) on 4 vCPUs (AMD EPYC).", "Our DFT code, r²SCAN single point with band energies, 3 runs (4 atoms): from 5 s (144 k-points, bands at 3 k-points) to 6 s (245 k-points, bands at 4 k-points) on 4 vCPUs (AMD EPYC), summing to 17 s.", "Our DFT code, HSE06 single point (4 atoms, 144 k-points): 10 s on 16 vCPUs (AMD EPYC).", "Our DFT code, r²SCAN DFPT Γ-point phonons, permittivity and Born charges with their ground state (4 atoms, 196 k-points, 600-point k-mesh for the density and further k-points of its own for the field's response): 61 s on 4 vCPUs (AMD EPYC).", "pydefect, finite-size charge corrections, 21 runs: 2 to 4 s each on 4 vCPUs (Intel Xeon), summing to 48 s.", "Its runs, timed or not, include those on the perfect crystal, and the semilocal search for the defect's structures."]}}